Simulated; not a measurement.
{"formula": "Cu3VTe3S", "space_group": "R3m", "property": "point defect", "of": {"defect": "Cr on Cu's site"}, "method": {"name": "DD-RSH-CAM supercell at one k-point, with the atoms held where r²SCAN left them after a search in PBEsol, and corrected for its size", "program": "VASP 6.6.1, with our DFT code for the band gap and the permittivities, and pydefect 0.10.1 for the correction", "known_error": "Only four levels of V to Ni in semiconductors were checked, which were 0.5 eV from measured ones on average and up to 1.2."}, "notes": ["Charges from +3 to −1 were calculated, in a supercell of 48 atoms whose images lie 9.9 Å apart. There, at one mean-value k-point, away from Γ, VASP relaxed 28 defect structures with PBEsol, and then, with r²SCAN, the best at each charge that the defect held. A relaxation stops, often at its first step in the second functional, once it is predicted to gain under 4 meV more in the first or 8 meV in the second, and that gain is counted. One that runs out of steps may have up to 50 meV left. The size correction (after Kumagai and Oba) uses a static permittivity of 9.6 to 10.3 by axis.", "The remaining notes are on the crystal's structure and ground state.", "r²SCAN puts Cu's and Ag's filled d levels too high, so such a compound's gap is typically 0.6 to 1.1 eV too narrow, and can close."], "caution": "Some of these results are doubtful; see the notes after them.", "structure": {"cell": {"a": 8.055, "c": 10.308}, "sites": [["Cu", "9b", 0.1599, 0.8401, 0], ["V", "3a", 0, 0, 0.1677], ["Te", "9b", 0.1727, 0.8273, 0.2496], ["S", "3a", 0, 0, 0.9538]], "relaxed_in": "r²SCAN", "starting_structure": "a calculated one, made by putting other elements into a structure from the Materials Project or the Crystallography Open Database and relaxing it with the learned potential PET-OMat"}, "values": {"stable_charges": null, "transition_levels": null}, "ground_state": {"method": "r²SCAN", "program": "our DFT code", "energy_above_hull_meV_per_atom": 3, "magnetic_order": "none"}, "notes_on_the_results": {"notes": ["VASP then ran DD-RSH-CAM on four of the defect's structures and on the perfect cell, with the atoms held. Those are the states that were stable in r²SCAN or might become so, with any other spin that lay lowest in PBEsol but that neither of the two could hold, and the hybrid hasn't tested any other charge. The valence-band top is the perfect cell's highest level, moved by r²SCAN's step from its k-point to the true top, and the gap of 1.1 eV is DD-RSH-CAM's by our DFT code. These values leave out spin–orbit coupling, which narrows the ground state's gap by 0.04 eV. DD-RSH-CAM's share of exact exchange falls from 100% at short range to 11% at long range, which is the inverse of the crystal's electronic permittivity, and is half way between at 0.4 Å. Where a band edge is made of d levels whose shell isn't full, DD-RSH-CAM's gap can be far too wide: by 1 to 3 eV in the monoxides from MnO to NiO (Liu et al., 2020, J. Phys.: Condens. Matter 32, 015502). In our tests it is 0.7 eV too wide in TiO₂, whose shell is empty, and in LiCoO₂, whose cobalt has no moment, it is 6.5 eV where HSE06 gives 4.2. In our tests DD-RSH-CAM gives Cu₂O its measured gap, but makes those of CuCl, CuBr and CuI 0.5 to 0.8 eV too wide.", "Its levels in DD-RSH-CAM aren't settled, since not every run finished soundly.", "Counting from the valence-band top, the study from r²SCAN's energies, in HSE06's gap of 1.0 eV, has (+1/0) at 0.03 eV; (0/−1) at 0.85 eV. That puts (+1/0) 1.02 eV and (0/−1) 0.19 eV below HSE06's conduction-band bottom.", "These further numbers aren't settled. By DD-RSH-CAM's own states, at +3, +1 and 0, the charge is 0 throughout the gap."]}, "run_times": {"this_property": ["Our DFT code, r²SCAN DFPT permittivity and Born charges with their ground state (8 atoms, 112 k-points, 250-point k-mesh for the density and further k-points of its own for the field's response): 33 s on 16 vCPUs (AMD EPYC).", "Our DFT code, RPA@r²SCAN dielectric matrix at one q-point with its ground state (8 atoms, 4 k-points, 805 empty bands, 150 eV screening cutoff): 15 s on 16 vCPUs (Intel Xeon).", "Our DFT code, DD-RSH-CAM single point (8 atoms, 108 k-points): 1.7 min on 16 vCPUs (Intel Xeon).", "Our DFT code, DD-RSH-CAM's screened stand-in single point with band energies (8 atoms, 108 k-points, bands at 5 k-points): 2.1 min on 16 vCPUs (Intel Xeon).", "Our DFT code, HSE06 single point with band energies (8 atoms, 108 k-points, bands at 5 k-points): 1.9 min on 16 vCPUs (Intel Xeon).", "Our DFT code, HSE06 single point (8 atoms, 108 k-points): 52 s on 16 vCPUs (Intel Xeon).", "Our DFT code, r²SCAN single point with band energies (8 atoms, 108 k-points, bands at 4 k-points): 13 s on 4 vCPUs (Intel Xeon).", "Our DFT code, r²SCAN DFPT Γ-point phonons, permittivity and Born charges with their ground state (8 atoms, 112 k-points, 250-point k-mesh for the density and further k-points of its own for the field's response): 66 s on 16 vCPUs (AMD EPYC).", "pydefect, finite-size charge corrections, 30 runs: 2 to 4 s each on 4 vCPUs, summing to 80 s.", "Its runs, timed or not, include those on the perfect crystal, and the semilocal search for the defect's structures."]}}